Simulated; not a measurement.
{"fragment": "dmap", "formula": "C5H12NO", "covered_by": "Al(CH3)*, 5 in the cell, or 5.3 a nm²", "abbreviations": {"dmap": "1-dimethylamino-2-propoxide, C5H12NO"}, "face": "NiAl(110)", "about": "Part of a network of reactions for the thermal atomic layer deposition of NiAl on itself. The slab was cut from the crystal at rev-vdW-DF2's lattice (a = 2.881 Å), and is 6.2 Å thick, with its lowest 50% of atoms held and Al and Ni outermost. In rev-vdW-DF2 it had the lowest surface energy of 8 endings of 5 low-index faces that aren't polar, each in its smallest cell, at chemical potentials midway between those of the film's equilibria with its two neighbouring solids. In rev-vdW-DF2's tests of this slab with Cl, CO and an adatom, a finer k-mesh than the energies' moved an energy of adsorption by up to 0.02 eV (1.2%), a wider cell (where the site was the same) by 0.01 eV (1.1%), and more held layers by 0.04 eV (2.9%), where the percentages are of those energies' mean size.", "method": "Plane-wave PAW DFT in our DFT code. rev-vdW-DF2 made the structures and vibrations, from starts that learned potentials proposed, and r²SCAN+rVV10, optB88-vdW and RPBE are single points on those structures. optB88-vdW is close kin to rev-vdW-DF2, so their agreement shows little. RPBE has no dispersion, so it binds large fragments too weakly, to the slab and to each other. A star marks what is adsorbed. Energies are electronic, with no zero-point energy unless they say so. PET-MAD ran with D3 dispersion. The slab is Al32Ni32, with its lowest 32 atoms held, in a cell of 0.94 nm² by 27.5 Å, with a dipole correction. Its k-mesh is 2×2 shifted for structures and 3×3 for energies, which are extrapolated from a Gaussian smearing of 0.2 eV. Each energy had a search for lower electronic states. rev-vdW-DF2's also tested for a magnet, and the other methods have spin only where it found one. In a bond or a structure the slab's atoms are marked (s) and the layer's (l), and z is from the slab's highest atom under the layer alone. Atoms count as bonded within 1.22 times the sum of their covalent radii plus 0.1 Å, and hollows of different stacking aren't told apart. Wavenumbers are with the slab held still, so by the reduced mass the stretch of a bond to one of its atoms is too low, by up to about half where that atom is much the lighter. The layer is held still too, so the stretch of a heavy atom's bond to one of its light atoms can be several times too low. The layer's copies are spectators, and whatever the equation names is added to them. Every structure has that same count, which stay whole on the slab but are arranged anew, and its energy is taken against the layer alone, as its own search arranged it, which needn't be the lowest way. What is added can squeeze the spectators into the rest of a small cell, which can cost more than on a wide face at this coverage. Only a metal atom that is added, bare or in a complex, may bond to spectators, and not if one of its ligands is their like. Any other bond to one counts as another species, and so as another step. Whether such a layer would form, or last at a process's temperature, isn't tested here.", "the_layer_alone_in_rev-vdW-DF2": {"copies_by_their_bonds": {"Al to 2 Al and 2 Ni": 5}, "contacts_of_bonding_length_between_copies": {"Al–Al": 2}}, "known_errors": ["Against 9 binding energies of H, O and small molecules on Ru, Rh and Ir, derived from measurements, the mean absolute error was 0.33 eV (29% of the mean size) in rev-vdW-DF2, 0.49 (43%) in r²SCAN+rVV10, 0.33 (29%) in optB88-vdW and 0.29 (25%) in RPBE. In rev-vdW-DF2, all of them were too strong. RPBE's error is mostly that of NH₃ and two alkanes, which it binds too weakly or not at all. In rev-vdW-DF2, 7 differences between them of over 0.2 eV (0.61 on average) were 25% off, and 100% had the right sign. So rev-vdW-DF2 missed our pass mark (0.2 eV and 25%, with differences under 50% off and 85% right in sign). Trends between faces are barely tested. No measured case had a halogen, a precursor or a large ligand, or was on Mo or a compound.", "That check is of clean faces. Among spectators only two values were checked, water's binding among O on Ru and CO's barrier to burning among O on Rh (with 0.44 of a layer, against the measured 0.5), and the mean absolute error was 0.18 eV (20% of the mean size) in rev-vdW-DF2, 0.33 (37%) in r²SCAN+rVV10, 0.18 (21%) in optB88-vdW and 0.27 (30%) in RPBE. These are too few for a pass.", "A lower arrangement may exist. A fragment that is no step's reactant has seldom had such a start.", "Of 161 random states and tops on covered faces, a search twice as long from another seed found one lower by over 0.1 eV for 29 (18%), by 1.12 eV at most, and only a higher one for 25. It found one for 1 of the 2 that had none.", "In 14 random cases with no spin in the narrower cells, VASP's r²SCAN+rVV10 gave the saddles' heights over their two ends within 0.008 eV of this program's on average (1.0% of their mean size), and 0.04 eV at worst."], "search": "The learned potential PET-MAD relaxed 72 starts, and then 32 changes to the lowest. Some were set aside, as it bonded to a spectator (22 starts). Another learned potential relaxed the lowest again. DFT relaxed 5 of the proposed structures.", "reaction": "5 CH4(g) + H2O(g) + NH3(g) → dmap* + 6.5 H2(g)", "its_energy_eV": {"covered": {"rev-vdW-DF2": 3.99, "r²SCAN+rVV10": 4.47, "optB88-vdW": 3.7, "RPBE": 6.92, "range": "3.22 eV, 68% of their mean size (0.77 eV without RPBE)", "signs": "agree"}, "clean": {"rev-vdW-DF2": 2.96, "r²SCAN+rVV10": 3.4, "optB88-vdW": 2.74, "RPBE": 5.55}}, "rise_from_the_clean_face_eV": {"rev-vdW-DF2": 1.03, "r²SCAN+rVV10": 1.08, "optB88-vdW": 0.96, "RPBE": 1.37, "range": "0.41 eV, 37% of their mean size (0.12 eV without RPBE)", "signs": "agree"}, "in_rev-vdW-DF2": {"bonded": "O to 2 Al and 1 Ni", "bonded_on_the_clean_face": "O to 2 Al and 1 Ni; N to 1 Al", "bonds_to_the_slab_Å": {"O7–Al(s)": [1.94, 2.12], "O7–Ni(s)": [2.19]}, "own_bonds_Å": {"C1–C5": 1.51, "C5–O7": 1.47, "C5–C8": 1.53, "C8–N11": 1.46, "N11–C12": 1.46, "N11–C16": 1.46}, "bader_charge_e": -0.89, "bader_charges_e": {"C1": 0.0, "C5": 0.44, "O7": -1.36, "C8": 0.35, "N11": -0.96, "C12": 0.34, "C16": 0.34}, "work_function_eV": {"the_layer_alone": 4.17, "with_it": 3.75}, "wavenumbers_cm-1": "52 64 72 81 97 125 161 207 221 242 251 263 334 375 415 440 465 534 796 847 895 905 1011 1033 1037 1071 1084 1117 1139 1185 1261 1273 1285 1317 1328 1339 1395 1410 1417 1420 1429 1439 1441 1447 1463 2825 2828 2846 2914 2925 2943 2969 2977 2993 3006 3021 3037", "to_the_nearest_spectators_Å": ["H4–H(l) 2.29", "H10–Al(l) 2.58", "H6–Al(l) 3.03"], "structure_Å": "C1 0.00 0.00 2.95; H2 0.10 -0.21 4.02; H3 0.19 -0.92 2.38; H4 0.75 0.75 2.65; C5 -1.40 0.52 2.69; H6 -2.12 -0.31 2.81; O7 -1.58 1.01 1.32; C8 -1.76 1.66 3.64; H9 -1.07 2.49 3.45; H10 -2.78 2.00 3.37; N11 -1.68 1.28 5.05; C12 -1.23 2.34 5.93; H13 -0.29 2.78 5.56; H14 -1.97 3.16 6.06; H15 -1.03 1.92 6.93; C16 -2.90 0.66 5.54; H17 -3.20 -0.17 4.88; H18 -2.72 0.24 6.54; H19 -3.74 1.38 5.60; Al(s) -1.13 2.66 0.05; Al(s) -2.88 0.36 0.04; Ni(s) -0.32 0.31 -0.32; H(l) 1.39 2.55 3.91; Al(l) -3.28 3.94 1.74; Al(l) -2.82 -3.03 1.68"}, "doubts": ["Some of these results are doubtful; see the notes after them."], "notes_on_the_results": {"doubts": ["In rev-vdW-DF2 1 of 5 starts of dmap* didn't stay as they were. The lowest of those bonded to a spectator, or changed or pushed off one, 0.69 eV below the given state, which may be short-lived."]}, "run_times": ["a search for a fragment's layers with the learned potential PET-MAD (119 atoms): 1,716 s on 16 vCPUs (AMD EPYC).", "anneals by molecular dynamics, and relaxations with a learned potential, and not DFT (89 atoms): 105 s on one shared H100.", "relaxations with a learned potential, and not DFT, 2 runs (89 to 108 atoms): 1 s each on one shared H100.", "rev-vdW-DF2 relaxation of a slab in our DFT code, 10 runs (89 to 108 atoms): 100 to 325 s each on 16 vCPUs (AMD EPYC, Intel Xeon).", "rev-vdW-DF2 single point on a slab in our DFT code, with a search for lower electronic states, 5 runs (89 to 108 atoms): 26 to 630 s each on 16 vCPUs (AMD EPYC, Intel Xeon).", "a search for a fragment's poses with the learned potential PET-MAD (83 atoms): 692 s on 16 vCPUs (AMD EPYC).", "a search for a fragment's poses among spectators with the learned potential PET-MAD (108 atoms): 680 s on 16 vCPUs (AMD EPYC).", "r²SCAN+rVV10 single point on a slab in our DFT code, with a search for lower electronic states, 2 runs (89 to 108 atoms): 196 to 234 s each on 16 vCPUs (AMD EPYC, Intel Xeon).", "optB88-vdW single point on a slab in our DFT code, with a search for lower electronic states, 2 runs (89 to 108 atoms): 68 to 81 s each on 16 vCPUs (AMD EPYC, Intel Xeon).", "RPBE single point on a slab in our DFT code, with a search for lower electronic states, 2 runs (89 to 108 atoms): 32 to 95 s each on 16 vCPUs (AMD EPYC, Intel Xeon).", "rev-vdW-DF2 force constants of an adsorbate by finite differences in our DFT code, 4 runs (108 atoms): 673 to 1,434 s each on 16 vCPUs (AMD EPYC, Intel Xeon)."]}